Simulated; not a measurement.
{"formula": "CuHg2GaTe4", "space_group": "I-42m", "property": "electric field gradients and quadrupole couplings", "method": {"name": "r²SCAN+rVV10", "program": "dft", "known_error": "These runs use's own PAW data, which differ from the ground state's."}, "notes": ["The gradients are for atoms at rest. Vzz is the tensor's principal value of largest size. A coupling is the size of eQVzz/h, for the isotope's tabulated quadrupole moment Q (Stone, IAEA, INDC(NDS)-0833, 2021).", "Spin–orbit coupling is left out, which can move the gradients at and beside Hg and Te. In our tests it moved some heavy elements' by next to nothing, and Bi's in Bi₂Se₃ by over half.", "We haven't compared a gradient at Hg with measurement, so the known error doesn't cover it.", "The remaining notes are on the crystal's structure and ground state.", "r²SCAN+rVV10 puts Cu's and Ag's filled d levels too high, so such a compound's gap is typically 0.6 to 1.1 eV too narrow, and can close."], "caution": "The crystal's structure or ground state is in some doubt; see the notes after the results.", "values": {"sites": {"Cu": {"Vzz_1e21_V_per_m2": 1.23, "asymmetry": 0.0, "isotope": "63Cu", "quadrupole_coupling_size_MHz": 6.53, "highest_NQR_line_MHz": 3.27}, "Hg": {"Vzz_1e21_V_per_m2": -6.43, "asymmetry": 0.0, "Vzz_axis": "along c", "isotope": "201Hg", "quadrupole_coupling_size_MHz": 60.1, "highest_NQR_line_MHz": 30.1}, "Ga": {"Vzz_1e21_V_per_m2": 1.29, "asymmetry": 0.0, "isotope": "69Ga", "quadrupole_coupling_size_MHz": 5.34, "highest_NQR_line_MHz": 2.67}, "Te": {"Vzz_1e21_V_per_m2": 18.4, "asymmetry": 0.67}}}, "structure": {"cell": {"a": 6.215, "c": 12.687}, "sites": [["Cu", "2a", 0, 0, 0], ["Hg", "4d", 0, 0.5, 0.25], ["Ga", "2b", 0, 0, 0.5], ["Te", "8i", 0.245, 0.245, 0.1118]], "relaxed_in": "r²SCAN+rVV10", "starting_structure": "a calculated one, made by putting other elements into a structure from the Materials Project or the Crystallography Open Database and relaxing it with the learned potential PET-OMat"}, "ground_state": {"method": "r²SCAN+rVV10", "program": "dft", "energy_above_hull_meV_per_atom": 13, "magnetic_order": "none"}, "notes_on_the_results": {"notes": ["The remaining notes are on the crystal's structure and ground state.", "Another structure of this formula, one from Alexandria in space group I-4, lies 13 meV per atom below the crystal."]}, "run_times": {"this_property": ["r²SCAN+rVV10 single point with electric field gradients (8 atoms, 1,600 k-points): 74 s on 4 vCPUs (Intel Xeon).", "r²SCAN+rVV10 single point with electric field gradients on a coarser k-mesh as a check (8 atoms, 800 k-points): 72 s on 4 vCPUs (Intel Xeon).", "Together these used 9.7 vCPU-minutes."]}}